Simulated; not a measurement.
{"formula": "MnPd2Zn", "space_group": "I4/mmm", "property": "magnetocrystalline anisotropy and orbital moments", "method": {"name": "r²SCAN with spin–orbit coupling, in the projected form, by second variation, summed by tetrahedra", "program": "dft", "known_error": "On 20 ferromagnetic metals in our tests, given their measured structures and orders, it had the measured easy direction for 16 and the anisotropy constant within a factor of two for 10, but another order can reverse its sign. r²SCAN has no unique form for spins that can tilt. On 60 random magnets with small cells, in the DFT code but with smearing, older PAW data and coarser k-meshes, the spin–orbit part in its multicollinear form, which we trust less, differed from the projected form's by a median of 21%, and had the other sign for 6. In the projected form, second variation came within 10% of self-consistent runs for 56 of the 58 of those that had both."}, "notes": ["The anisotropy is for 0 K, and includes the dipolar energy. We haven't tested the orbital moments against measurements.", "The remaining notes are on the crystal's structure and ground state.", "r²SCAN can give a metal moments that are too large, or that the real one lacks, and can choose the wrong order."], "values": {"anisotropy_constant_MJ_per_m3": -0.32, "anisotropy_energy_meV_per_magnetic_atom": -0.12, "easy_plane_at_right_angles_to": "c", "direction_is_clear_of_the_k_point_error": true, "orbital_moments_μB": {"spins along c": {"Mn": 0.014}, "spins along a": {"Mn": 0.014}}}, "structure": {"cell": {"a": 4.063, "c": 6.955}, "sites": [["Mn", "2a", 0, 0, 0], ["Pd", "4d", 0, 0.5, 0.25], ["Zn", "2b", 0, 0, 0.5]], "relaxed_in": "r²SCAN", "starting_structure": "a calculated one from the Open Quantum Materials Database"}, "ground_state": {"method": "r²SCAN", "program": "dft", "energy_above_hull_meV_per_atom": 4, "magnetic_order": "antiferromagnetic"}, "notes_on_the_results": {"notes": ["In the calculated order, spins are parallel out to 4.06 Å, and opposed in all of the Mn–Mn pairs at 4.51 Å and in none at 5.75 Å. The real crystal's pattern can be another.", "Spin–orbit coupling is added to the collinear state by second variation. In r²SCAN the spin moments within atomic spheres are Mn ±4.11 μB.", "The spins lie in the plane at right angles to c. Along c they cost 0.116 meV per magnetic atom more, so K = −0.325 MJ/m³, to within about 0.021 from the k-points and how they are summed.", "In meV per magnetic atom, the energy along a less that along c is made of −0.040 from spin–orbit coupling in second variation with smearing, −0.002 from removing the smearing and −0.074 from the dipolar fields between the atoms (without a sample's shape). Half the change in each element's spin–orbit energy is Mn −0.097, Pd +0.060, Zn +0.001. That splits what two elements cause together equally between them, and would add up to the first part if second order were exact.", "Orbital moments are means over a site's atoms, projected on orthogonalised (Löwdin) atomic orbitals, in second variation, and positive where parallel to the atom's spin.", "The dipolar part is summed over the spin density of the run without spin–orbit coupling. It leaves out each atom's field on itself, taking an atom to be all the points that lie nearest to it.", "In its projected form, r²SCAN sees the spin density only along the direction that is being tested, so a tilt of the spins away from that direction has no exchange field.", "The finest k-mesh has 3,456 points. The directions' energies are summed on it by tetrahedra, which have no smearing but converge more slowly with the k-mesh. The density, the spin and orbital moments and the elements' shares have a Gaussian smearing of 0.1 eV. The PAW data and the cutoff, of 528 eV, are the defaults of the DFT code."]}, "run_times": {"this_property": ["r²SCAN single point (8 atoms, 432 k-points, spin-polarised): 12 s on 4 vCPUs (Intel Xeon).", "NumPy and SciPy, dipolar sum over the spin density: 2 s on 4 vCPUs (Intel Xeon).", "r²SCAN single point with force-theorem magnetic anisotropy, continued from the converged state (8 atoms, 432 k-points, 3,456-point k-mesh for the non-self-consistent bands, spin-polarised): 2.0 min on 4 vCPUs (Intel Xeon).", "Together these used 8.8 vCPU-minutes."]}}